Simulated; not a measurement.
{"formula": "LaScZn2", "space_group": "P4/mmm", "property": "Bader charges", "method": {"name": "r²SCAN, with Bader's analysis of the density", "program": "our DFT code", "known_error": "In our tests on over 100 crystals, our DFT code's and VASP's mean charges of an element differed by 0.01 e in the median, and by about 0.3 e at most, in perchlorates, where our DFT code's match a calculation with all the electrons."}, "notes": ["A Bader charge is not an oxidation state: in a salt it's usually smaller, and in an alloy it also counts how the atoms share the space.", "Our own script averages the atoms' charges, and gives any maximum of the density on a bond between two like atoms of a non-metal or metalloid to those atoms.", "Electrons between the atoms, as in an electride, count as an atom's unless the density has a maximum there."], "caution": "The crystal's structure or ground state is in some doubt; see the notes after the results.", "structure": {"cell": {"a": 3.493, "c": 7.264}, "sites": [["La", "1a", 0, 0, 0], ["Sc", "1b", 0, 0, 0.5], ["Zn", "2h", 0.5, 0.5, 0.3003]], "relaxed_in": "r²SCAN", "starting_structure": "a calculated one from the Alexandria database"}, "values": {"mean_charges_e": {"La": 1.06, "Sc": 1.44, "Zn": -1.25}, "mean_basin_volumes_Å3": {"La": 25.2, "Sc": 12.7, "Zn": 25.4}}, "ground_state": {"method": "r²SCAN", "program": "our DFT code", "energy_above_hull_meV_per_atom": 26, "magnetic_order": "ferromagnetic", "kind_of_order_is_decided_in_this_method": false}, "notes_on_the_results": {"notes": ["The remaining notes are on the crystal's structure and ground state.", "The magnetic order is undecided, since the lowest states are too close to rank with confidence. DFT often gives a metal weak moments that the real one lacks, so this one's may not be real."]}, "run_times": {"this_property": ["Our DFT code, r²SCAN single point with Bader charges (4 atoms, 2,352 k-points, spin-polarised): 59 s on 4 vCPUs (AMD EPYC)."]}}